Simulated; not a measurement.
{"formula": "Ca6Tc2N6H", "space_group": "R-3", "property": "relaxed structure and formation energy", "method": {"name": "r²SCAN", "program": "dft", "known_error": "On compounds other than oxides and halides in our tests, it missed measured formation enthalpies by 0.06 eV per atom and volumes by 1.6% on average. Its competing phases and elements may have used any of our builds. Put on one zero, their energies agreed within 0.13 meV per atom in nine of ten, but about one magnetic run in fifty ended in another state."}, "notes": ["A learned potential took the relaxation's first steps, and DFT finished it. No distortion of lower symmetry was looked for, except any that an order of spins or orbitals brings, so the crystal may be unstable against one.", "The hull is built from a list of measured and predicted phases of these elements, in the same method. Most of those were relaxed by a learned potential and then loosely by DFT, which in a few left the potential's cell as it was.", "In our tests the cohesive energies of 22 transition metals missed by 0.4 eV per atom on average, and a compound carries its elements' errors in proportion.", "The density takes Tc's mass number as 98.", "The states at the Fermi level are averaged over about 0.1 eV.", "The formation energy is relative to fcc Ca, hcp Tc, N₂ molecules and H₂ molecules.", "Our list of phases has no other structure of this formula, so none was compared.", "Technetium has no stable isotope, so this crystal is radioactive."], "caution": "Some of these results are doubtful; see the notes after them.", "values": {"formation_energy_eV_per_atom": -1.009, "energy_above_hull_meV_per_atom": 0, "cohesive_energy_eV_per_atom": 4.75, "band_gap_eV": 0.0, "states_at_fermi_level_per_eV_per_atom": 0.39, "unenhanced_sommerfeld_coefficient_mJ_per_K2_per_mol_of_atoms": 0.93, "density_g_per_cm3": 3.91, "volume_Å3_per_atom": 14.76, "magnetic_order": "ferromagnetic", "kind_of_order_is_decided_in_this_method": false, "net_moment_μB_per_formula_unit": 0.53, "dimensions_of_bonding": 3, "is_polar": false, "nearest_neighbours_Å": {"Tc–N": 1.9, "Ca–N": 2.4, "Ca–H": 2.67}, "neighbours": {"Ca": "5 N at 2.40 to 2.59 Å and 1 H at 2.67 Å [CaN₅H octahedron, uneven bonds, angles 77 to 101°]", "Tc": "3 N at 1.90 Å and 1 Tc at 2.30 Å [TcN₃, with angles of 111°]", "N": "1 Tc at 1.90 Å and 5 Ca at 2.40 to 2.59 Å", "H": "6 Ca at 2.67 Å"}, "shortest_distances_of_other_pairs_Å": {"Ca–Tc": 3.04, "Ca–Ca": 3.21}, "lowest_mixture_of_other_formulas": [{"formula": "Ca3TcN3", "space_group": "Cmcm", "share_of_atoms": 0.778, "formation_energy_eV_per_atom": -0.992, "structure_is_by_analogy": true}, {"formula": "CaNH", "space_group": "Pnma", "share_of_atoms": 0.2, "formation_energy_eV_per_atom": -0.927, "structure_is_by_analogy": true}, {"formula": "Tc", "share_of_atoms": 0.022}], "energy_above_that_mixture_meV_per_atom": -52}, "structure": {"cell": {"a": 9.061, "c": 9.342}, "sites": [["Ca", "18f", 0.0541, 0.269, 0.1564], ["Tc", "6c", 0, 0, 0.3771], ["N", "18f", 0.0443, 0.2179, 0.687], ["H", "3a", 0, 0, 0]], "relaxed_in": "r²SCAN", "before_relaxation": {"source": "a guess, made by putting other elements into another crystal's structure, and relaxing or resizing it with learned potentials", "space_group": "R-3", "cell": {"a": 9.031, "c": 9.431}, "sites": [["Ca", "18f", 0.0533, 0.2693, 0.1571], ["Tc", "6c", 0, 0, 0.377], ["N", "18f", 0.0458, 0.2182, 0.6878], ["H", "3a", 0, 0, 0]]}}, "notes_on_the_results": {"notes": ["Through its 5 N and 1 H, Ca shares edges with 10 Ca and 1 Tc, and corners with 5 Ca (Ca–N/H–Ca 165 to 180°) and 3 Tc. Through its 3 N, Tc shares edges with 3 Ca, and corners with 9 Ca.", "The relaxed crystal is itself among the listed phases, one built by analogy with a form of Ca₆Cr₂N₆H.", "The magnetic order is undecided, since the lowest states are too close to rank with confidence. DFT often gives a metal weak moments that the real one lacks, so this one's may not be real.", "Its Fermi level lies about 0.2 eV above a gap of about 0.9 eV, with 1 electron between them for every 15 atoms."]}, "run_times": {"relaxation_and_ground_state": ["The learned potential PET-MAD, first guess at the structure, which DFT may not use (15 atoms): 9 s on 4 vCPUs (AMD EPYC).", "r²SCAN single point, 2 runs (15 atoms): 14 s (160 k-points, light settings) and 16 s (54 k-points, spin-polarised) on 4 vCPUs (Intel Xeon).", "r²SCAN single point, 7 runs (spin-polarised, light settings): from 10 s (15 atoms, 160 k-points) to 73 s (30 atoms, 80 k-points) on 16 vCPUs (Intel Xeon), summing to 3.2 min.", "r²SCAN relaxation, 3 runs (15 atoms): from 12 s (432 k-points, 3 steps) to 27 s (432 k-points, spin-polarised, 2 steps) on 16 vCPUs (Intel Xeon), summing to 61 s.", "r²SCAN single point with band energies, 3 runs (15 atoms, 432 k-points, spin-polarised): from 31 s (bands at 30 k-points) to 46 s (bands at 178 k-points) on 16 vCPUs (Intel Xeon), summing to 1.9 min.", "Together these used 1.7 vCPU-hours."]}}